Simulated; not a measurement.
{"series": "Ions by the loss of Me from MnMe(CO)ₙ, in the gas", "what_changes": "the number of CO ligands, n", "about": "These values are gathered from the members' own records, and the series may have further members that aren't given here. A pair of members is compared in the methods that have both. The methods disagree on it if two put it in opposite orders, each by more than any stated margin, and it's otherwise too close to tell if one is within that margin. Signs are counted likewise. A percentage is null where the mean size is within the margin. Agreement between methods doesn't show that they're right.", "quantities": [{"quantity": "the threshold at 0 K of dissociative attachment, with the electron on what is lost, in eV", "methods_and_checks": ["A threshold is the least energy that an electron has to bring for the parts at rest, with no barrier or resonance calculated, and a negative one means that the step gives out energy. Single points in PySCF, in a triple-zeta basis with diffuse functions (quadruple zeta for CCSD(T)), on ωB97X-D3(BJ) structures, with a shared spin–orbit shift and, unless the value is vertical, zero-point energy. A member may never have been made. Each ion has the lowest form that any start reached. Other isomers weren't searched for, and may lie lower. Thresholds of attachment aren't checked against measurements."], "members": [{"member": "e⁻ + MnMe → Mn + CH3⁻", "note": "The methods disagree on the spin of MnMe: the quintet is lower in ωB97M-V, by up to 0.18 eV. The relaxed MnMe is taken as the septet in every method.", "ωB97M-V": 1.13, "PBE0-D3(BJ)": 1.62, "r²SCAN-D4": 1.79, "B2GP-PLYP-D3(BJ)": 1.27, "CCSD(T)": 1.27}, {"member": "e⁻ + MnMe(CO) → Mn(CO) + CH3⁻", "note": "Mn(CO) has its CO only loosely held, 4.1 Å from Mn at the nearest, with no true bond. In the reference determinant of CCSD(T), MnMe(CO) is a mixture of spins (⟨S²⟩ is 6.70, against 6.00 for a pure quintet), which makes CCSD(T) and B2GP-PLYP-D3(BJ) less sure. MnMe(CO) keeps 1 imaginary mode, of up to 76i cm⁻¹, which pushing the atoms that way didn't remove.", "ωB97M-V": 1.87, "PBE0-D3(BJ)": 2.52, "r²SCAN-D4": 2.96, "B2GP-PLYP-D3(BJ)": 1.75, "CCSD(T)": 1.8}, {"member": "e⁻ + MnMe(CO)2 → Mn(CO)2 + CH3⁻", "note": "CCSD(T) is unsure, since its triples move it by 0.61 eV for this value. In the reference determinant of B2GP-PLYP-D3(BJ), MnMe(CO)2 is a mixture of spins (⟨S²⟩ is 6.60, against 6.00 for a pure quintet), which makes B2GP-PLYP-D3(BJ) less sure. Its own record has more doubts.", "ωB97M-V": 2.4, "PBE0-D3(BJ)": 2.12, "r²SCAN-D4": 1.69, "B2GP-PLYP-D3(BJ)": 1.82, "CCSD(T)": 2.18}, {"member": "e⁻ + MnMe(CO)3 → Mn(CO)3 + CH3⁻", "note": "The methods disagree on the spin of MnMe(CO)3: the triplet is lower in PBE0-D3(BJ), by up to 0.04 eV. The relaxed MnMe(CO)3 is taken as the singlet in every method. ωB97M-V is 0.41 eV from CCSD(T) for this value, so the main value is unsure. Its own record has more doubts.", "ωB97M-V": 2.07, "PBE0-D3(BJ)": 1.93, "r²SCAN-D4": 2.27, "B2GP-PLYP-D3(BJ)": 3.04, "CCSD(T)": 2.48}, {"member": "e⁻ + MnMe(CO)4 → Mn(CO)4 + CH3⁻", "note": "The quartet of Mn(CO)4 lies too close to its doublet to be sure of its spin. In the reference determinant of B2GP-PLYP-D3(BJ), Mn(CO)4 is a mixture of spins (⟨S²⟩ is 1.08, against 0.75 for a pure doublet), which makes B2GP-PLYP-D3(BJ) less sure.", "ωB97M-V": 2.29, "PBE0-D3(BJ)": 2.12, "r²SCAN-D4": 2.18, "B2GP-PLYP-D3(BJ)": 2.59}], "agreement": {"margin": 0.05, "all methods": {"on_each_member's_sign": {"agree": 5, "disagree": 0}, "on_each_pair's_order": {"agree": 3, "disagree": 7}}, "PBE0-D3(BJ) against ωB97M-V": {"on_each_member's_sign": {"agree": 5, "disagree": 0}, "on_each_pair's_order": {"agree": 6, "disagree": 3, "too_close_to_tell": 1}, "mean_difference": 0.11, "mean_absolute_difference_as_percent_of_the_mean_size": 17.7, "mean_absolute_difference_in_changes_between_members_as_percent_of_their_mean_size": 85.1}, "r²SCAN-D4 against ωB97M-V": {"on_each_member's_sign": {"agree": 5, "disagree": 0}, "on_each_pair's_order": {"agree": 3, "disagree": 7}, "mean_difference": 0.226, "mean_absolute_difference_as_percent_of_the_mean_size": 28.4, "mean_absolute_difference_in_changes_between_members_as_percent_of_their_mean_size": 147.6}, "B2GP-PLYP-D3(BJ) against ωB97M-V": {"on_each_member's_sign": {"agree": 5, "disagree": 0}, "on_each_pair's_order": {"agree": 7, "disagree": 3}, "mean_difference": 0.142, "mean_absolute_difference_as_percent_of_the_mean_size": 21.6, "mean_absolute_difference_in_changes_between_members_as_percent_of_their_mean_size": 118.9}, "CCSD(T) against ωB97M-V": {"on_each_member's_sign": {"agree": 4, "disagree": 0}, "on_each_pair's_order": {"agree": 5, "disagree": 1}, "mean_difference": 0.065, "mean_absolute_difference_as_percent_of_the_mean_size": 11.2, "mean_absolute_difference_in_changes_between_members_as_percent_of_their_mean_size": 52.4}}}, {"quantity": "the threshold at 0 K of dissociative ionisation, in eV", "methods_and_checks": ["A threshold is the least energy that an electron has to bring for the parts at rest, with no barrier or resonance calculated, and a negative one means that the step gives out energy. Single points in PySCF, in a triple-zeta basis with diffuse functions (quadruple zeta for CCSD(T)), on ωB97X-D3(BJ) structures, with a shared spin–orbit shift and, unless the value is vertical, zero-point energy. A member may never have been made. Each ion has the lowest form that any start reached. Other isomers weren't searched for, and may lie lower. The check that follows covers only the members that are marked as within it. On 16 measured thresholds of dissociative ionisation (of halomethanes, three hydrides and three carbonyls), ωB97M-V is off by a mean of 0.25 eV (2.1%), which passes the limit of 3% that was set beforehand, as do its trends."], "members": [{"member": "e⁻ + MnMe → Mn⁺ + CH3 + 2 e⁻", "note": "The methods disagree on the spin of MnMe: the quintet is lower in ωB97M-V, by up to 0.18 eV. The relaxed MnMe is taken as the septet in every method.", "ωB97M-V": 8.75, "PBE0-D3(BJ)": 8.67, "r²SCAN-D4": 8.62, "B2GP-PLYP-D3(BJ)": 8.58, "CCSD(T)": 8.73}, {"member": "e⁻ + MnMe(CO) → Mn(CO)⁺ + CH3 + 2 e⁻", "note": "In the reference determinant of CCSD(T), MnMe(CO) is a mixture of spins (⟨S²⟩ is 6.70, against 6.00 for a pure quintet), which makes CCSD(T) and B2GP-PLYP-D3(BJ) less sure. MnMe(CO) keeps 1 imaginary mode, of up to 76i cm⁻¹, which pushing the atoms that way didn't remove.", "ωB97M-V": 9.04, "PBE0-D3(BJ)": 9.05, "r²SCAN-D4": 9.23, "B2GP-PLYP-D3(BJ)": 8.53, "CCSD(T)": 8.79}, {"member": "e⁻ + MnMe(CO)2 → Mn(CO)2⁺ + CH3 + 2 e⁻", "note": "In the reference determinant of B2GP-PLYP-D3(BJ), MnMe(CO)2 is a mixture of spins (⟨S²⟩ is 6.60, against 6.00 for a pure quintet), which makes B2GP-PLYP-D3(BJ) less sure.", "ωB97M-V": 8.61, "PBE0-D3(BJ)": 8.7, "r²SCAN-D4": 8.77, "B2GP-PLYP-D3(BJ)": 8.28, "CCSD(T)": 8.76}, {"member": "e⁻ + MnMe(CO)3 → Mn(CO)3⁺ + CH3 + 2 e⁻", "note": "The methods disagree on the spin of MnMe(CO)3: the triplet is lower in PBE0-D3(BJ), by up to 0.04 eV. The relaxed MnMe(CO)3 is taken as the singlet in every method. ωB97M-V is 0.72 eV from CCSD(T) for this value, so the main value is unsure. Its own record has more doubts.", "ωB97M-V": 8.37, "PBE0-D3(BJ)": 8.54, "r²SCAN-D4": 9.44, "B2GP-PLYP-D3(BJ)": 9.45, "CCSD(T)": 9.08}, {"member": "e⁻ + MnMe(CO)4 → Mn(CO)4⁺ + CH3 + 2 e⁻", "note": "The methods disagree on the spin of Mn(CO)4⁺: the triplet is lower in r²SCAN-D4 and B2GP-PLYP-D3(BJ), by up to 0.14 eV. The relaxed Mn(CO)4⁺ is taken as the quintet in every method. The methods disagree on the spin of Mn(CO)4⁺: the singlet is lower in r²SCAN-D4, by up to 0.07 eV. The relaxed Mn(CO)4⁺ is taken as the quintet in every method. Its own record has more doubts.", "ωB97M-V": 8.8, "PBE0-D3(BJ)": 9.12, "r²SCAN-D4": 9.97, "B2GP-PLYP-D3(BJ)": 10.29}], "agreement": {"margin": 0.05, "all methods": {"on_each_member's_sign": {"agree": 5, "disagree": 0}, "on_each_pair's_order": {"agree": 2, "disagree": 5, "too_close_to_tell": 3}}, "PBE0-D3(BJ) against ωB97M-V": {"on_each_member's_sign": {"agree": 5, "disagree": 0}, "on_each_pair's_order": {"agree": 7, "disagree": 1, "too_close_to_tell": 2}, "mean_difference": 0.102, "mean_absolute_difference_as_percent_of_the_mean_size": 1.5, "mean_absolute_difference_in_changes_between_members_as_percent_of_their_mean_size": 62.7}, "r²SCAN-D4 against ωB97M-V": {"on_each_member's_sign": {"agree": 5, "disagree": 0}, "on_each_pair's_order": {"agree": 4, "disagree": 5, "too_close_to_tell": 1}, "mean_difference": 0.492, "mean_absolute_difference_as_percent_of_the_mean_size": 6.2, "mean_absolute_difference_in_changes_between_members_as_percent_of_their_mean_size": 229.4}, "B2GP-PLYP-D3(BJ) against ωB97M-V": {"on_each_member's_sign": {"agree": 5, "disagree": 0}, "on_each_pair's_order": {"agree": 4, "disagree": 4, "too_close_to_tell": 2}, "mean_difference": 0.312, "mean_absolute_difference_as_percent_of_the_mean_size": 8.2, "mean_absolute_difference_in_changes_between_members_as_percent_of_their_mean_size": 353.6}, "CCSD(T) against ωB97M-V": {"on_each_member's_sign": {"agree": 4, "disagree": 0}, "on_each_pair's_order": {"agree": 1, "disagree": 3, "too_close_to_tell": 2}, "mean_difference": 0.148, "mean_absolute_difference_as_percent_of_the_mean_size": 3.2, "mean_absolute_difference_in_changes_between_members_as_percent_of_their_mean_size": 141.9}}}, {"quantity": "the threshold at 0 K of dissociative attachment, with the electron on what remains, in eV", "methods_and_checks": ["A threshold is the least energy that an electron has to bring for the parts at rest, with no barrier or resonance calculated, and a negative one means that the step gives out energy. Single points in PySCF, in a triple-zeta basis with diffuse functions (quadruple zeta for CCSD(T)), on ωB97X-D3(BJ) structures, with a shared spin–orbit shift and, unless the value is vertical, zero-point energy. A member may never have been made. Each ion has the lowest form that any start reached. Other isomers weren't searched for, and may lie lower. Thresholds of attachment aren't checked against measurements."], "members": [{"member": "e⁻ + MnMe(CO) → Mn(CO)⁻ (rearranged) + CH3", "note": "Mn(CO)⁻ has 1 new Mn–C contact at a bonding distance (2.06 Å). So this value isn't comparable with an intact ion's. In the reference determinant of CCSD(T), MnMe(CO) is a mixture of spins (⟨S²⟩ is 6.70, against 6.00 for a pure quintet), which makes CCSD(T) and B2GP-PLYP-D3(BJ) less sure. MnMe(CO) keeps 1 imaginary mode, of up to 76i cm⁻¹, which pushing the atoms that way didn't remove. Its own record has more doubts.", "ωB97M-V": 1.77, "PBE0-D3(BJ)": 1.89, "r²SCAN-D4": 1.85, "B2GP-PLYP-D3(BJ)": 1.69, "CCSD(T)": 1.72}, {"member": "e⁻ + MnMe(CO)2 → Mn(CO)2⁻ + CH3", "note": "The methods disagree on the spin of Mn(CO)2⁻: the quintet is lower in ωB97M-V, by up to 0.03 eV. The relaxed Mn(CO)2⁻ is taken as the triplet in every method. In the reference determinant of B2GP-PLYP-D3(BJ), MnMe(CO)2 is a mixture of spins (⟨S²⟩ is 6.60, against 6.00 for a pure quintet), which makes B2GP-PLYP-D3(BJ) less sure. Its own record has more doubts.", "ωB97M-V": 1.74, "PBE0-D3(BJ)": 1.33, "r²SCAN-D4": 0.88, "B2GP-PLYP-D3(BJ)": 1.5, "CCSD(T)": 1.61}, {"member": "e⁻ + MnMe(CO)3 → Mn(CO)3⁻ + CH3", "note": "The methods disagree on the spin of MnMe(CO)3: the triplet is lower in PBE0-D3(BJ), by up to 0.04 eV. The relaxed MnMe(CO)3 is taken as the singlet in every method. The methods disagree on the spin of Mn(CO)3⁻: the singlet is lower in B2GP-PLYP-D3(BJ), by up to 0.24 eV. The relaxed Mn(CO)3⁻ is taken as the triplet in every method. Its own record has more doubts.", "ωB97M-V": 1.03, "PBE0-D3(BJ)": 0.5, "r²SCAN-D4": 0.47, "B2GP-PLYP-D3(BJ)": 2.35, "CCSD(T)": 1.21}, {"member": "e⁻ + MnMe(CO)4 → Mn(CO)4⁻ + CH3", "note": "ωB97M-V lies 0.49 eV outside the other functionals' range for this value, so the main value is unsure. In smaller compounds of transition metals where it did so, CCSD(T) usually lay towards the others.", "ωB97M-V": 0.38, "PBE0-D3(BJ)": -0.11, "r²SCAN-D4": -0.46, "B2GP-PLYP-D3(BJ)": -1.0}], "agreement": {"margin": 0.05, "all methods": {"on_each_member's_sign": {"agree": 3, "disagree": 1}, "on_each_pair's_order": {"agree": 3, "disagree": 2, "too_close_to_tell": 1}}, "PBE0-D3(BJ) against ωB97M-V": {"on_each_member's_sign": {"agree": 3, "disagree": 1}, "on_each_pair's_order": {"agree": 5, "disagree": 0, "too_close_to_tell": 1}, "mean_difference": -0.328, "mean_absolute_difference_as_percent_of_the_mean_size": 31.5, "mean_absolute_difference_in_changes_between_members_as_percent_of_their_mean_size": 41.6}, "r²SCAN-D4 against ωB97M-V": {"on_each_member's_sign": {"agree": 3, "disagree": 1}, "on_each_pair's_order": {"agree": 5, "disagree": 0, "too_close_to_tell": 1}, "mean_difference": -0.545, "mean_absolute_difference_as_percent_of_the_mean_size": 47.6, "mean_absolute_difference_in_changes_between_members_as_percent_of_their_mean_size": 63.5}, "B2GP-PLYP-D3(BJ) against ωB97M-V": {"on_each_member's_sign": {"agree": 3, "disagree": 1}, "on_each_pair's_order": {"agree": 3, "disagree": 2, "too_close_to_tell": 1}, "mean_difference": -0.095, "mean_absolute_difference_as_percent_of_the_mean_size": 61.4, "mean_absolute_difference_in_changes_between_members_as_percent_of_their_mean_size": 169.3}, "CCSD(T) against ωB97M-V": {"on_each_member's_sign": {"agree": 3, "disagree": 0}, "on_each_pair's_order": {"agree": 2, "disagree": 0, "too_close_to_tell": 1}, "mean_difference": 0.0, "mean_absolute_difference_as_percent_of_the_mean_size": 7.9, "mean_absolute_difference_in_changes_between_members_as_percent_of_their_mean_size": 41.9}}}]}